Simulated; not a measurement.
{"material": "amorphous Si₃₂Al₂₈B₂₀Zn₂₀ oxide", "nominal_atomic_percent": {"Al": 10.94, "B": 7.81, "O": 60.94, "Si": 12.5, "Zn": 7.81}, "how_its_cells_were_made": "The learned potential PET-MAD-S 1.6 cooled 6 melts of about 100 atoms (starting temperature 4000 to 4400 K) at 110 to 120 K/ps, with its pressure corrected to DFT's, to 45% of their starting temperature, and then to 300 K in a few ps. VASP, in r²SCAN+rVV10 without spin, then relaxed each glass's atoms and volume at 0 K. Springs kept the hot anions from pairing. So fast a quench leaves more disorder than a real glass has, and the composition may really crystallise or unmix.", "cell": "Number 4 of 6. One cell's values scatter about the glass's.", "atoms_in_the_cell": {"Al": 11, "B": 9, "O": 61, "Si": 12, "Zn": 7}, "structure": {"method": "A learned potential's quench, last relaxed in r²SCAN+rVV10 by our DFT code.", "cubic_cell_side_angstrom": 10.882, "positions_angstrom": {"Al": [[0.92, 6.76, 0.99], [2.58, 9.96, 5.19], [6.25, 2.59, 5.79], [7.13, 3.3, 0.71], [7.36, 0.65, 10.0], [7.47, 9.1, 5.5], [3.74, 9.4, 7.45], [10.39, 5.36, 3.68], [8.92, 9.37, 8.46], [3.72, 8.31, 0.72], [0.61, 6.61, 6.35]], "B": [[2.3, 1.76, 9.6], [0.08, 1.72, 5.65], [5.12, 4.76, 10.2], [9.64, 8.71, 5.89], [1.88, 8.94, 2.64], [6.19, 1.32, 2.23], [0.68, 3.61, 10.29], [6.87, 0.3, 7.26], [5.3, 4.87, 7.49]], "O": [[3.17, 8.95, 2.26], [6.65, 10.44, 6.16], [2.73, 5.6, 8.71], [10.61, 5.87, 7.62], [3.23, 2.03, 2.69], [3.97, 9.03, 5.74], [3.34, 0.58, 4.91], [7.39, 0.84, 1.83], [8.82, 0.11, 10.76], [7.7, 6.81, 0.82], [5.82, 0.17, 10.55], [3.23, 6.87, 3.92], [5.93, 2.65, 1.86], [0.9, 8.38, 1.85], [7.68, 10.77, 8.35], [5.38, 0.57, 3.02], [1.06, 5.9, 2.53], [4.58, 10.65, 8.27], [1.49, 0.84, 8.96], [7.9, 2.67, 5.28], [3.97, 7.94, 8.35], [3.54, 1.4, 10.04], [10.58, 9.84, 8.37], [2.53, 7.0, 0.17], [9.85, 1.44, 2.1], [8.61, 8.54, 6.86], [9.14, 9.55, 4.89], [10.68, 3.7, 3.04], [8.64, 3.73, 1.39], [3.62, 9.63, 10.53], [6.45, 1.61, 7.28], [10.51, 3.01, 5.81], [9.05, 5.02, 4.95], [1.91, 3.05, 9.79], [10.79, 8.1, 5.83], [6.08, 4.06, 6.77], [4.55, 5.82, 6.91], [2.23, 7.04, 6.64], [0.03, 0.88, 6.72], [10.19, 7.08, 0.35], [6.65, 7.77, 4.73], [7.3, 2.44, 10.07], [0.54, 1.29, 4.44], [9.34, 6.65, 3.15], [6.17, 5.54, 2.73], [10.56, 3.75, 9.29], [8.74, 4.02, 7.45], [2.84, 4.31, 3.68], [0.24, 2.94, 0.57], [5.11, 7.26, 0.88], [1.47, 9.55, 3.85], [0.87, 5.63, 4.88], [1.14, 5.07, 10.79], [6.22, 4.83, 0.21], [8.42, 8.26, 9.65], [5.44, 4.68, 8.89], [8.72, 5.63, 9.5], [3.93, 4.76, 10.83], [9.37, 9.92, 2.31], [2.03, 10.06, 6.97], [5.02, 2.56, 4.58]], "Si": [[9.04, 3.66, 5.82], [10.03, 3.01, 1.72], [9.76, 4.87, 8.5], [0.81, 10.84, 7.81], [6.25, 6.24, 1.27], [2.6, 5.52, 10.28], [4.38, 10.87, 9.87], [3.35, 6.66, 7.66], [2.15, 5.75, 3.78], [4.16, 1.35, 3.8], [8.76, 6.95, 10.47], [8.88, 0.3, 1.47]], "Zn": [[4.59, 3.84, 2.95], [10.57, 10.51, 3.79], [7.18, 3.18, 8.34], [4.74, 7.65, 4.65], [9.78, 8.12, 2.12], [7.64, 6.26, 3.94], [1.57, 2.71, 3.38]]}}, "density": {"method": "The volume that VASP's r²SCAN+rVV10 gave after the learned potential's quench.", "known_error": "It was 4% from the measured density (root mean square) in 45 oxide glasses and dense films.", "g_per_cm3": 2.79}, "thermal_conductivity": {"method": "Calculated by the harmonic theory of Allen and Feldman, in r²SCAN+rVV10 without spin, by our plane-wave PAW DFT code. That relaxed the cell's atoms again at its volume, to 0.003 eV/Å, and found its force constants by perturbation theory, at 500 eV and Γ. They were interpolated to 4×4×4 wavevectors, with the long-ranged forces of the Born charges. A mode's diffusivity sums its couplings to the others by the heat flux, and we gave that sum's delta function a Gaussian's standard deviation of 1.5 meV, which is four spacings of the lower half of the modes. The modes have Bose–Einstein statistics, and the structure is frozen at every temperature. Anharmonicity, the long free paths of sound waves, any electrons' heat and a film's interfaces are left out.", "known_error": "It usually reads low, and it failed its check on films. For about 55 bulk oxide glasses at room temperature, it gave a median 0.8 of the measured value, and 0.65 to 1.1 for eight in ten. About a quarter of those were measured as diffusivities, which we multiplied by our own heat capacities. For 19 oxide and nitride films the median was 0.8 too, but that range was 0.5 to 1.6, and it predicted the changes between one laboratory's films no better than assuming none. In–Zn and In–Ga–Zn oxides read 0.45 to 0.75, and no oxide of Hf or Zr could be checked. Other temperatures are nearly unchecked, and the cold values can be much lower still, as Si₃N₄'s was at 100 K.", "at_300_k_w_per_m_k": 0.823, "along_x_y_and_z_at_300_k_w_per_m_k": [0.902, 0.755, 0.813], "by_temperature_w_per_m_k": {"100 K": 0.42, "150 K": 0.577, "200 K": 0.687, "250 K": 0.766, "300 K": 0.823, "400 K": 0.9, "500 K": 0.946, "600 K": 0.975}}, "dielectric_response": {"method": "Perturbation theory in r²SCAN+rVV10 by our DFT code, on a shifted 2×2×2 mesh, with the ions' part from the harmonic modes at Γ. One soft mode can dominate that part in a cell.", "known_error": "These weren't themselves checked against measurements. In 356 oxide cells both constants were a median 2% above those of a method in VASP, whose static constant erred by about 25% against measured oxides. That one was 1.6 to 1.8 times too high for five of nine films with much La or Zr, and only 0.4 to 0.6 of the four highest measured constants, those of Nb₂O₅, SrTa₂O₆, LaLuO₃ and a bismuth borate.", "electronic_dielectric_constant": 2.48, "static_dielectric_constant": 6.21, "mean_born_charges_e": {"Al": 2.74, "B": 2.25, "O": -1.69, "Si": 3.16, "Zn": 2.08}}, "run_times": ["r²SCAN+rVV10 relaxation, perturbation theory with a field and Allen–Feldman sums in our DFT code (100 atoms): 409 s on 16 vCPUs (AMD EPYC)."]}